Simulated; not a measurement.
{"step": "BN* → B* + N*", "face": "CoAl(110)", "about": "Part of a survey of atoms and small clusters of C, B, Si and P, some with N or O, which a precursor or co-reactant might leave in the thermal atomic layer deposition of CoAl on itself. The slab was cut from the crystal at rev-vdW-DF2's lattice (a = 2.839 Å), and is 6.2 Å thick, with its lowest 50% of atoms held and Al and Co outermost. It's the face that NiAl and RhAl have lowest in rev-vdW-DF2, and its surface energy is 5% above that of CoAl's own lowest, (210), at the middle of the film's range of chemical potentials. In rev-vdW-DF2's tests of this slab with Cl, CO and an adatom, a finer k-mesh than the energies' moved an energy of adsorption by up to 0.02 eV (0.8%), a wider cell (where the site was the same) by 0.006 eV (0.3%), and more held layers by 0.04 eV (1.9%), where the percentages are of those energies' mean size. The clean slab has no moment in rev-vdW-DF2, but r²SCAN+rVV10 has a magnetic state that is 41 meV an atom lower, which isn't used.", "method": "Plane-wave PAW DFT in our DFT code. rev-vdW-DF2 made the structures and vibrations, from starts that learned potentials proposed, and r²SCAN+rVV10, optB88-vdW and RPBE are single points on those structures. optB88-vdW is close kin to rev-vdW-DF2, so their agreement shows little, and RPBE has no dispersion, so it binds large fragments too weakly. A star marks what is adsorbed. Each fragment is alone in its cell on a clean face, where a film that grows is crowded and rough. Energies are electronic, with no zero-point energy unless they say so. The slab is Al32Co32, with its lowest 32 atoms held, in a cell of 0.91 nm² by 20 Å, with a dipole correction. Its k-mesh is 2×2 shifted for structures and 3×3 shifted for energies, which are extrapolated from a Gaussian smearing of 0.2 eV. Each energy had a search for lower electronic states. rev-vdW-DF2's also tested for a magnet, and the other methods have spin only where it found one. Wavenumbers are with the slab held still, so by the reduced mass the stretch of a bond to one of its atoms is too low, by up to about half where that atom is much the lighter. Reactants and products are each at their lowest found, and apart, from runs that aren't among those timed here. Atoms count as bonded within 1.22 times the sum of their covalent radii plus 0.1 Å, and hollows of different stacking aren't told apart.", "search": "The learned potential PET-MAD began 18 scans and 40 guesses with the bonds half made, and refined the lowest, which it also tried at 24 other places. Another learned potential climbed from 32 copies of the lowest tops. DFT tried 1 of the lowest paths, and a lower one may exist. Moves between sites and conformers are taken to be faster than the step. One calculator jumped between all these structures, which is the likely cause of any warning on its trajectory's energy.", "known_errors": ["Against 15 barriers of small molecules on Ru, Rh, Ir and NiAl, derived from measurements (three are those of functionals that match molecular beams, one of them RPBE), the mean absolute error was 0.41 eV (46% of the mean size) in rev-vdW-DF2, 0.50 (55%) in r²SCAN+rVV10, 0.35 (39%) in optB88-vdW and 0.16 (18%) in RPBE. On average rev-vdW-DF2 put the 7 from the gas 0.56 eV (77%) too low, the 5 splittings on the surface 0.29 eV (31%) too low and the 3 recombinations 0.28 eV (22%) too high. In rev-vdW-DF2, 29 differences between them of over 0.2 eV (0.87 on average) were 58% off, and 86% had the right sign. So rev-vdW-DF2 missed our pass mark (0.2 eV and 25%, with differences under 50% off and 85% right in sign). RPBE met it. Trends between faces are barely tested. No measured case had a halogen, a precursor or a large ligand, or was on Mo or a silicide.", "No measured case had B, Si, P, a bare cluster or a C–C scission, and the error in an energy of formation grows with each atom.", "A random 162 steps were searched again on PET-MAD alone, about three times as hard and from another seed. In rev-vdW-DF2 its top was over 0.1 eV lower (about 14% of a typical barrier) in 24, and that much higher in 11. Only 10 of the lower ones were converged saddles that lead to the products, and those were at most 0.5 eV lower.", "As a test of the program alone, VASP made r²SCAN+rVV10 single points on the same structures for 1099 steps of smaller fragments without spin. Its barriers differed from our DFT code's by a mean 0.004 eV (0.6% of their mean size), and by at most 0.03."], "outcome": "The top is a saddle that was converged on DFT's forces, with a negative curvature along its mode. DFT relaxations from its two sides gave the structures before and after it. Those could stop at 0.05 eV/Å, so either may be a shelf and no true minimum.", "top_above_the_reactants_eV": {"rev-vdW-DF2": 1.5, "r²SCAN+rVV10": 1.44, "optB88-vdW": 1.5, "RPBE": 1.57, "range": "0.13 eV, 9% of their mean size (0.06 eV without RPBE)"}, "reaction_energy_eV": {"rev-vdW-DF2": 0.14, "r²SCAN+rVV10": 0.0, "optB88-vdW": 0.22, "RPBE": 0.32, "range": "0.32 eV, 188% of their mean size (0.22 eV without RPBE)", "signs": "too near zero to tell"}, "rates": {"about": "By transition-state theory, at kT/h over the highest in free energy of the top and the two sides, with no tunnelling, diffusion or count of equivalent paths. Where two fragments meet, a constant is per site, and is to be multiplied by both coverages. The adsorbate's atoms vibrate harmonically on a rigid slab, with imaginary modes and those under 50 cm⁻¹ raised to that, which understates the entropy of what is loosely bound.", "°C": [200, 300, 400], "forward": {"rev-vdW-DF2_zero_point_change_to_the_top_eV": -0.05, "rev-vdW-DF2_prefactor_over_the_top_at_300_°C_per_s": "8.0e+12", "log10_rate_constant_per_s": {"rev-vdW-DF2": [-2.5, 0.2, 2.1], "r²SCAN+rVV10": [-2.0, 0.7, 2.5], "optB88-vdW": [-2.6, 0.2, 2.1], "RPBE": [-3.3, -0.5, 1.6], "range": [1.3, 1.2, 0.9], "range_without_RPBE": [0.6, 0.5, 0.4]}}, "backward": {"rev-vdW-DF2_zero_point_change_to_the_top_eV": -0.04, "rev-vdW-DF2_prefactor_over_the_top_at_300_°C_per_s": "9.7e+12", "log10_rate_constant_per_s": {"rev-vdW-DF2": [-1.1, 1.4, 3.2], "r²SCAN+rVV10": [-2.1, 0.6, 2.5], "optB88-vdW": [-0.2, 2.1, 3.8], "RPBE": [0.0, 2.3, 4.0], "range": [2.1, 1.7, 1.5], "range_without_RPBE": [1.9, 1.5, 1.3]}}}, "in_rev-vdW-DF2": {"apart": {"BN*": "B to 1 Al and 2 Co; N to 2 Al and 1 Co", "B*": "B to 2 Al and 2 Co", "N*": "N to 3 Al and 2 Co"}, "along_the_path": {"before": {"eV_against_the_top_on_the_structures_mesh": -1.55, "parting_B1–N2_Å": 1.38, "bonded": "B to 1 Al and 2 Co; N to 2 Al and 1 Co"}, "top": {"eV_against_the_top_on_the_structures_mesh": 0.0, "parting_B1–N2_Å": 2.07, "bonded": "B to 2 Al and 2 Co; N to 2 Al and 2 Co"}, "after": {"eV_against_the_top_on_the_structures_mesh": -0.54, "parting_B1–N2_Å": 2.84, "bonded": "B to 2 Al and 2 Co; N to 2 Al and 3 Co"}}, "at_the_top": {"bonds_to_the_slab_Å": {"B1–Co(s)": [1.85, 1.85], "B1–Al(s)": [2.25, 2.41], "N2–Al(s)": [1.85, 1.86], "N2–Co(s)": [2.03, 2.3]}, "bader_charge_e": -1.96, "bader_charges_e": {"B1": -0.27, "N2": -1.69}, "work_function_eV": {"clean": 5.0, "with_it": 5.05}, "d_band_centre_of_the_bonded_atoms_when_clean_eV": -0.72, "largest_move_of_a_slab_atom_Å": 0.34, "wavenumbers_cm-1": "327i 304 364 537 561 669", "structure_Å": "B1 0.00 0.00 1.00; N2 -0.60 1.98 0.81; Al(s) -1.84 0.85 0.03; Al(s) 1.77 -1.32 0.04; Co(s) -0.70 -1.29 -0.13; Co(s) 0.90 1.07 -0.22; Al(s) 0.25 3.48 0.13; Co(s) -2.24 3.26 -0.17"}}, "run_times": ["a search for a fragment's poses with the learned potential PET-MAD (66 atoms): 77 s on 16 vCPUs (Intel Xeon).", "a search for a step's saddles with the learned potential PET-MAD (66 atoms): 859 s on 16 vCPUs (AMD EPYC).", "rev-vdW-DF2 search for a saddle and its ends in our DFT code, with the learned potential PET-MAD choosing the steps (66 atoms): 279 s on 16 vCPUs (Intel Xeon).", "rev-vdW-DF2 relaxation of a slab in our DFT code (64 atoms): 17 s on 16 vCPUs (AMD EPYC).", "rev-vdW-DF2 single point on a slab in our DFT code, with a search for lower electronic states, 3 runs (64 to 66 atoms): 13 to 233 s each on 16 vCPUs (AMD EPYC).", "r²SCAN+rVV10 single point on a slab in our DFT code, with a search for lower electronic states, 2 runs (64 to 66 atoms): 79 to 194 s each on 16 vCPUs (AMD EPYC, Intel Xeon).", "optB88-vdW single point on a slab in our DFT code, with a search for lower electronic states, 2 runs (64 to 66 atoms): 22 to 28 s each on 16 vCPUs (AMD EPYC).", "RPBE single point on a slab in our DFT code, with a search for lower electronic states, 2 runs (64 to 66 atoms): 27 to 39 s each on 16 vCPUs (AMD EPYC, Intel Xeon).", "searches for saddles and their ends with a learned potential, and not DFT (66 atoms): 7 s on one shared H100.", "rev-vdW-DF2 force constants of an adsorbate by finite differences in our DFT code (66 atoms): 216 s on 16 vCPUs (Intel Xeon)."]}